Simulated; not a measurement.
{"formula": "Ba2YTi3O8", "space_group": "P4/mmm", "property": "altermagnetism and spin splitting", "method": {"name": "r²SCAN+U (U = 1.4 eV on Ti)", "program": "dft", "known_error": "Its classing of a given order agreed with a second analysis for all 137 antiferromagnets in our tests, so it is as sure as the calculated order and structure."}, "notes": ["These values belong to the calculated collinear order, which may well not be the real one, and another order would have others.", "In the calculated order, spins are opposed in all of the Ti2–Ti2 pairs at 3.42 Å and in none of the Ti1–Ti1 pairs at 3.96 Å. An element's sites are numbered as they come in the structure. The real crystal's pattern can be another.", "The remaining notes are on the crystal's structure and ground state.", "r²SCAN+U can choose the wrong magnetic order, or give one to a crystal that really has none.", "A U can give moments to a compound with one d electron that really has none, as it does the metal SrVO₃, and VO₂, whose ions really pair."], "caution": "The crystal's structure or ground state is in some doubt; see the notes after the results.", "values": {"is_altermagnet": false, "largest_spin_moment_within_a_sphere_μB": 0.45}, "structure": {"cell": {"a": 3.964, "c": 11.554}, "sites": [["Ba", "2g", 0, 0, 0.3306], ["Y", "1a", 0, 0, 0], ["Ti", "1d", 0.5, 0.5, 0.5], ["Ti", "2h", 0.5, 0.5, 0.1478], ["O", "2e", 0, 0.5, 0.5], ["O", "2h", 0.5, 0.5, 0.3161], ["O", "4i", 0, 0.5, 0.127]], "relaxed_in": "r²SCAN+U (U = 1.4 eV on Ti)", "starting_structure": "a calculated one from the Materials Project"}, "ground_state": {"method": "r²SCAN+U", "program": "dft", "energy_above_hull_meV_per_atom": 39, "magnetic_order": "antiferromagnetic", "kind_of_order_is_decided_in_this_method": false}, "notes_on_the_results": {"notes": ["It isn't an altermagnet, since a translation takes one spin's atoms to the other's, which makes the two spins' bands the same at every k-point. None of the orders that were searched is one.", "The remaining notes are on the crystal's structure and ground state.", "The lowest calculated mixture of competing phases rests on the fitted energy of Ti, with which that metal's compounds are usually off by 0.1 eV for each of its atoms, and seldom by over 0.3. Alloys and other metal-rich compounds of Ti are left out in r²SCAN+U, and one of them might lower the mixture.", "The magnetic order is undecided, since the lowest states are too close to rank with confidence.", "The crystal comes out as a metal with its U, which suits insulators: a U favours moments, and an order of charges or orbitals that would open a gap can be missed."]}}